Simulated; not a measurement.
{"film": "IrAl", "face": "IrAl(110)", "precursor": "IrCp(CO)2", "co_reactants": ["AlH(CH3)2"], "abbreviations": {"CpH": "cyclopentadiene, C5H6", "Cp": "cyclopentadienyl, C5H5"}, "about": "A calculated cycle of thermal atomic layer deposition (ALD), in growth on one face of the film itself, so it says nothing of nucleation on another material. Its values are calculated, and use a measurement only where they say so. The precursor and the process may never have been tried, and volatility wasn't calculated. * marks an adsorbed species, (g) a gas and (s) a solid. Formulas show which atoms are joined, and no multiple bonds.", "caveat": "In rev-vdW-DF2's tests of this slab with Cl, CO and an adatom, a finer k-mesh than the energies' moved an energy of adsorption by up to 0.04 eV (2.2%), a wider cell (where the site was the same) by 0.02 eV (1.0%), and more held layers by 0.08 eV (4.1%), where the percentages are of those energies' mean size.", "series": ["Thermal ALD on IrAl(110) with AlH(CH3)2, in which the metal's precursor changes", "Thermal ALD on IrAl(110) from IrCp(CO)2, in which the co-reactant changes", "Thermal ALD from IrCp(CO)2 and AlH(CH3)2, in which the film or its face changes"], "conditions": "IrCp(CO)2 at 10 Pa for 2 s, then AlH(CH3)2 at 100 Pa for 10 s, each followed by 5 s in vacuum. Single AlH(CH3)2 units are in equilibrium with larger molecules, which are taken to land as such units with no barrier.", "method": {"slab": "The slab was cut from the crystal at rev-vdW-DF2's lattice (a = 3.006 Å), and is 6.5 Å thick, with its lowest 50% of atoms held and Al and Ir outermost. In rev-vdW-DF2 it had the lowest surface energy, by only 1 to 3%, of 8 endings of 5 low-index faces that aren't polar, each in its smallest cell, at chemical potentials midway between those of the film's equilibria with its two neighbouring solids.", "dft": "Plane-wave PAW DFT in our DFT code. Each adsorbed fragment and each step was calculated alone on a slab about 11 to 14 Å wide. Learned potentials proposed poses and paths, and rev-vdW-DF2 gave the structures and the adsorbates' harmonic vibrations. r²SCAN+rVV10, optB88-vdW and RPBE are single points on those. optB88-vdW is close kin to rev-vdW-DF2, so their agreement shows little. RPBE has no dispersion, and can leave a molecule unbound on those structures, which acts as a false barrier to its landing, so its kinetics means little for bulky precursors.", "network": "The steps were listed by rule: the loss of each ligand, the scissions of small fragments, chosen transfers of H and of ligands, and the ways to volatile products. A step outside that list may be faster. A metal complex or silane that any of our cycles doses is taken only in the pose in which it lands, even where a step makes it on the face. Some have a form that is lower by 0.2 to about 2 eV, so such a step can be far too slow. A larger ligand breaks down only by the one or two routes that a rough search with the learned potential PET-MAD found easiest, and takes H in one order. That choice matters: for one Ru precursor, adding other cycles' carbon fragments cut the growth 7 to 600 times, and the precursor's own deposition thousands of times. The co-reactant by itself runs on all this cycle's steps, which depend on the precursor's ligands, so its own deposit, and whether growth counts as self-limited, can differ greatly between cycles on one face.", "rates": "Harmonic transition-state theory, on the adsorbates' own modes less a saddle's lowest, with those under 50 cm⁻¹ raised to that, and ideal gases with their full entropy. There's no tunnelling, and equivalent paths count once. Diffusion and a molecule's landing in its adsorbed state are assumed to have no barrier. An atom joins or leaves a solid, with no barrier, as a bare adatom. On a flat face a lone one usually lies well above the solid, so the last ligand may leave more easily at a real step or island. A metal atom can also do so with one of the face's O, as at a kink, and in a further run with one halogen. Either can give etching, which may or may not be real. Where DFT's layers of a compound film's own elements, or of Al or Zn, gather into islands, atoms also pass straight between those and the solids, which can speed etching as well as growth, though a step's values are a lone adatom's. Other atoms first have to leave theirs.", "simulation": "Our own mean-field rate equations, with 15 sites a nm² and nothing fitted to measurements, ran from the clean face for up to 100 cycles. Residues can go on building up for thousands, so even a growth that isn't marked as still changing may later fall, or stop. By-products never return, one with a metal, Si or B but no C or H leaves no faster than its vapour pressure in that functional allows (where it isn't also a reactant, and the calculated solids and 100 Pa of O2 can make it up; RPBE's is often many powers of ten above the others', and can give false etching), and the face keeps its structure. In a cycle, residues stay on top and block the face, and a solid that their chemical potentials favour is only noted. The precursor was also run by itself, on the steps that all its cycles on this face share, and once more with its metal's carbides, nitrides, oxides and phosphides free to grow and one atomic layer of the film within reach. Any carbon of its own can also become graphite, with no barrier, in a third such run, and in no other. In those three its own O, and its N except on a nitride, are crowded as its other fragments are. No other solid has a surface of its own, so the model can miss the growth of an oxide that ends a real window. The cycles ended sooner only where they repeated exactly, or were very slow to integrate. Any others are marked as still changing if their deposit varied by over 5% plus 0.005 atoms a nm² in the last 30, unless they swing. A swing's mean can depend on the time steps. The metal and each calculated compound of the film's two elements can grow, with no barrier to nucleation or to mixing, though a bare metal atom reaches a compound only through its pure solid, and one atomic layer of the earlier film can react in each cycle, or in the whole of a reactant's run by itself. Many windows rest on that depth. Bare foreign adatoms that are under 1e-20 a site name no solid, unless the face also holds islands of them, or bare carbon chains.", "crowding": "A fragment's binding weakens as in DFT's layers of it, or of one with the same two or more atoms other than H, and steeply beyond the densest, which a small cell can make too sharp for a large ligand. Any other, and NH3, is raised by the layer's spreading pressure times its van der Waals footprint, and if it's volatile by at most its binding. Any attraction in DFT's layers is left out, unless single atoms gather into islands. A gas with a calculated vapour pressure counts as volatile above 1e-4 Pa, a sharp switch that can itself start or stop the growth. Only this cycle's own layers lend their curves, so another cycle on this face may crowd the same fragment differently. A molecule that may lie on top of the layer takes almost no room, so one that evaporates slowly can pile up past a layer. A metal complex's saddle is raised as its reactants are, and any other by the mean of its two sides. There are no hydrogen bonds between unlike species, so NH3 and H2O are hindered too much. In 5678 of our rev-vdW-DF2 calculations of a fragment or a saddle in a layer of another, made after this rule was chosen, the mean rise was 0.52 eV, and 0.80 eV by this rule, whose mean error was 0.50 eV (77% of the rises' mean size). 40% of those layers were of O, CO, Cl or F, and 75% on pure metals. A full layer can jam, since a step's products need their whole size in it, which can give a false lack of growth. Growth can be very sensitive to those sizes: making one residue 7% smaller cut one cycle's a hundredfold, and giving fragments that differ only in H their own sizes, in place of one, moved some onsets by over 200 K, in several functionals alike. The model also assumes that H crowds only H, that bare metal atoms crowd only each other, that a co-reactant's own O, N, halogen, Si, B, Al or Zn species crowd only each other (but for O beside a halide or oxide precursor), and that all the rest crowd each other. In DFT's layers those groups do crowd each other. The assumption stands in for a real layer's defects and for reactions on top of it, so the groups' amounts can add up to more than a real face holds. One further run has a single group. Where a layer was calculated in two cells, and its lone fragment binds more strongly in the wider one than in the narrower, that gain is left out, as is any smaller repulsion."}, "checks_against_measurements": ["This model missed our pass mark against published processes (70% of each outcome right, and temperatures within 50 K, better than guessing their median and 75% in order). So did an earlier version, whose cases guided its changes. It ran at its own doses, on flat faces, and is fitted to no case, but wasn't built blind to any. Growth counted, self-limited or not, at any temperature that the paper tried, unless one foreign solid stayed favoured. The figures are rev-vdW-DF2's. Its new cases are too few for a pass. Of 6 processes that grew the metal, it grew it in 3, but all of those are just old cases with one more dose. In 6 that grew an oxide or a nitride, it grew no metal, but nothing else either. For 7 precursors, its temperatures of decomposition were a mean 219 K from the published ones (42% of the absolute temperature; +162 K with its sign), or 120 K (23%; +40 K) if their carbon can become graphite, against 85 K for guessing their median. Many of the published ones are only upper bounds, and one is disputed. On the old cases, which are no test of the changes, it grew the metal in 19 of the 24 that did (RPBE in 4, and rev-vdW-DF2 in 2 if every adsorbate crowds every other), and wrongly in 3 of the 11 that didn't. It was off by 78 K (16%; +58 K) in 18 lowest reported temperatures of growth, against 47 K for guessing, and by 267 K (50%; +255 K) in 8 of decomposition, or 126 K (24%; +37 K) with graphite, against 86 K. Temperatures outside 50 to 650 °C count as those ends, and without graphite 9 of the 15 precursors didn't decompose below 650 °C. Most of the processes that grew the metal burn the ligands of Ru, Rh or Ir, and none confirms the model's growth from a chloride, or of a silicide or an aluminide.", "Against the tabulated enthalpies of 26 whole reactions of 12 precursors (halides, carbonyls and RuO₄), for each molecule of precursor, the mean absolute error was 1.57 eV (47% of the mean size) in rev-vdW-DF2, 1.59 (47%) in r²SCAN+rVV10, 1.94 (57%) in optB88-vdW and 1.76 (52%) in RPBE. Every one was too far uphill in every method, so the methods' spread doesn't show this error. VASP repeated three of them in all but RPBE, and was a further 0.05 to 0.36 eV uphill (2% to 13% of the error). In rev-vdW-DF2, 93 differences between them of over 0.3 eV (5.1 on average) were 15% off, and 95% had the right sign. So rev-vdW-DF2 missed our pass mark (0.5 eV and 15%). For 3 that burn two precursors' ligands, the mean absolute error was 5.53 eV (8.9% of the mean size) in rev-vdW-DF2, 4.46 (7.1%) in r²SCAN+rVV10, 5.67 (9.1%) in optB88-vdW and 4.88 (7.8%) in RPBE. So rev-vdW-DF2 missed our pass mark (the same).", "Against 15 barriers of small molecules on Ru, Rh, Ir and NiAl, derived from measurements (three are those of functionals that match molecular beams, one of them RPBE), the mean absolute error was 0.41 eV (46% of the mean size) in rev-vdW-DF2, 0.50 (55%) in r²SCAN+rVV10, 0.35 (39%) in optB88-vdW and 0.16 (18%) in RPBE. On average rev-vdW-DF2 put the 7 from the gas 0.56 eV (77%) too low, the 5 splittings on the surface 0.29 eV (31%) too low and the 3 recombinations 0.28 eV (22%) too high. In rev-vdW-DF2, 29 differences between them of over 0.2 eV (0.87 on average) were 58% off, and 86% had the right sign. So rev-vdW-DF2 missed our pass mark (0.2 eV and 25%, with differences under 50% off and 85% right in sign). RPBE met it. Trends between faces are barely tested. No measured case had a halogen, a precursor or a large ligand, or was on Mo or a silicide.", "Against 9 binding energies of H, O and small molecules on Ru, Rh and Ir, derived from measurements, the mean absolute error was 0.33 eV (29% of the mean size) in rev-vdW-DF2, 0.49 (43%) in r²SCAN+rVV10, 0.33 (29%) in optB88-vdW and 0.29 (25%) in RPBE. In rev-vdW-DF2, all of them were too strong. RPBE's error is mostly that of NH₃ and two alkanes, which it binds too weakly or not at all. In rev-vdW-DF2, 7 differences between them of over 0.2 eV (0.61 on average) were 25% off, and 100% had the right sign. So rev-vdW-DF2 missed our pass mark (0.2 eV and 25%, with differences under 50% off and 85% right in sign). Trends between faces are barely tested. No measured case had a halogen, a precursor or a large ligand, or was on Mo or a compound."], "this_network": {"fragments": 83, "steps": {"with a saddle": 114, "with no saddle on their lowest proposed path": 1, "with an estimated top": 4}, "layers": 15}, "how_steps_are_given": "Each functional's list is the reaction energy and the barrier (electronic, in eV), and log10 of the rate constant per second at 200, 300 and 400 °C. All are for the bare face, and count from reactants that lie apart, so crowding changes them. A rate is the constant times each reactant's coverage, and a landing's is for one site at its dose's pressure. The bonds and the prefactor are rev-vdW-DF2's, and the prefactor goes with the electronic barrier at 300 °C. The lists of fastest steps rank only scissions, chosen transfers and desorption, and not additions or most other reverse steps, which may be faster.", "cycle": {"simulation": "rev-vdW-DF2's at 400 °C", "outcome": "the cycles deposit an excess of the co-reactant's metal, with solid C favoured; the co-reactant by itself, from the clean face, goes on depositing its own metal", "route": "A closed route for one unit of film, which doesn't run at any useful rate. It's pieced together from the commonest steps in any of that simulation's cycles, with a preference for taking up a co-reactant and for ordinary by-products. It builds more of a large ligand than it takes up, by running that ligand's breakdown backwards. That is unlikely to be real, as the listed steps can make few other large molecules.", "net": {"reaction": "IrCp(CO)2(g) + 15/7 AlH(CH3)2(g) → IrAl(s) + 8/7 AlCp(g) + 2 CO(g) + 25/7 CH4(g)", "electronic energy, and free energy at 200, 300 and 400 °C with each gas at 1 bar, in eV": {"rev-vdW-DF2": [-2.84, -4.34, -4.67, -4.98], "r²SCAN+rVV10": [-2.86, -4.36, -4.69, -5.01], "optB88-vdW": [-2.68, -4.18, -4.51, -4.83], "RPBE": [-2.74, -4.23, -4.57, -4.88]}, "agreement": "The functionals agree on the sign at 300 °C, where they differ by up to 0.18 eV, or 4% of its mean size.", "by_other_methods": {"about": "Enthalpy at 298 K, partly from measurement. The gases and the solid's free atoms are in each method, in Gaussians, with rev-vdW-DF2's vibrations. The atoms condense by their elements' measured enthalpies of sublimation (CRC Handbook, 2000), and a compound forms from its elements in rev-vdW-DF2. It has no spin–orbit coupling, whose lowering of a heavy atom would put deposition further downhill. No rate or simulation uses it. Against the tabulated enthalpies of 12 reductions of gaseous halides and oxides by H₂, the mean absolute error was 0.46 eV (20% of the mean size) in ωB97M-V, 0.55 (23%) in ωB97M(2) and 0.35 (15%) in CCSD(T). So ωB97M-V missed our pass mark (0.5 eV and 15%). On the 26 reactions by which the slabs' methods were checked, the mean absolute error was 0.72 eV (21% of the mean size) in ωB97M-V, 0.85 (25%) in ωB97M(2) and 0.32 (9.4%) in CCSD(T). On the 3 that burn ligands, the mean absolute error was 1.68 eV (2.7% of the mean size) in ωB97M-V, 1.68 (2.7%) in ωB97M(2) and 0.32 (2.1%) in CCSD(T) (on the 1 that gave a value). No scored case had Rh or Ir.", "enthalpy_at_25_°C_eV": {"CCSD(T)": -2.74, "ωB97M-V": -2.94, "ωB97M(2)": -2.19}}}, "doses": [{"dose": "IrCp(CO)2", "sum": "IrCp(CO)2(g) + Al* + 2 CCHCHCC* → IrAl(s) + 3 CCHCHCHC* + 2 CO(g)", "steps": [{"step": "IrCp(CO)2(g) → IrCp(CO)2*", "rev-vdW-DF2": [-2.86, 0.0, 3.7, 3.6, 3.6], "r²SCAN+rVV10": [-3.29, 0.0, 3.7, 3.6, 3.6], "optB88-vdW": [-2.76, 0.0, 3.7, 3.6, 3.6], "RPBE": [-1.23, 0.0, 3.7, 3.6, 3.6]}, {"step": "IrCp(CO)2* → IrCp(CO)* + CO*", "rev-vdW-DF2": [-0.61, 0.27, 9.9, 10.4, 10.8], "r²SCAN+rVV10": [-0.66, 0.23, 10.3, 10.7, 11.0], "optB88-vdW": [-0.64, 0.23, 10.3, 10.7, 11.0], "RPBE": [-0.72, 0.19, 10.7, 11.1, 11.4], "bonds_at_the_saddle": "Ir–C 3.10 Å", "log10_prefactor": 12.7}, {"step": "IrCp(CO)* → Ir(Cp)* + CO*", "rev-vdW-DF2": [-0.34, 0.12, 11.3, 11.5, 11.7], "r²SCAN+rVV10": [-0.4, 0.07, 11.7, 11.9, 12.0], "optB88-vdW": [-0.34, 0.12, 11.2, 11.5, 11.6], "RPBE": [-0.52, 0.08, 11.7, 11.9, 12.0], "bonds_at_the_saddle": "Ir–C 2.65 Å", "log10_prefactor": 12.5}, {"step": "Ir(Cp)* → Ir(cyclo[CCHCHCHCH])* + H*", "rev-vdW-DF2": [0.19, 1.12, 1.3, 3.1, 4.4], "r²SCAN+rVV10": [0.12, 1.07, 1.8, 3.6, 4.8], "optB88-vdW": [0.33, 1.28, -0.4, 1.7, 3.2], "RPBE": [0.43, 1.35, -1.2, 1.1, 2.7], "bonds_at_the_saddle": "C–H 1.41 Å", "log10_prefactor": 13.0}, {"step": "Ir(cyclo[CCHCHCHCH])* → Ir* + cyclo[CCHCHCHCH]*", "rev-vdW-DF2": [1.21, 1.31, -0.3, 2.1, 3.8], "r²SCAN+rVV10": [1.41, 1.52, -2.5, 0.3, 2.2], "optB88-vdW": [1.07, 1.19, 1.0, 3.2, 4.7], "RPBE": [1.3, 1.43, -1.5, 1.1, 2.9], "bonds_at_the_saddle": "Ir–C 2.63 Å", "log10_prefactor": 13.7}, {"step": "cyclo[CCHCHCHCH]* → cyclo[CCCHCHCH]* + H*", "rev-vdW-DF2": [-0.34, 0.47, 9.2, 9.9, 10.4], "r²SCAN+rVV10": [-0.44, 0.41, 9.9, 10.5, 10.9], "optB88-vdW": [-0.32, 0.5, 8.9, 9.7, 10.2], "RPBE": [-0.32, 0.5, 9.0, 9.7, 10.2], "bonds_at_the_saddle": "C–H 1.43 Å", "log10_prefactor": 14.1}, {"step": "cyclo[CCCHCHCH]* → CCHCHCHC*", "rev-vdW-DF2": [-0.34, 0.81, 4.7, 6.2, 7.2], "r²SCAN+rVV10": [-0.4, 0.86, 4.3, 5.8, 6.9], "optB88-vdW": [-0.27, 0.81, 4.8, 6.2, 7.2], "RPBE": [-0.35, 0.87, 4.1, 5.7, 6.8], "bonds_at_the_saddle": "C–C 2.25 Å", "log10_prefactor": 13.3}, {"step": "CCHCHCC* + H* → CCHCHCHC*", "times": "2", "rev-vdW-DF2": [-0.66, 1.27, -1.0, 1.3, 2.9], "r²SCAN+rVV10": [-0.67, 1.29, -1.2, 1.2, 2.8], "optB88-vdW": [-0.66, 1.31, -1.5, 0.9, 2.6], "RPBE": [-0.85, 1.28, -1.1, 1.2, 2.9], "bonds_at_the_saddle": "C–H 1.36 Å", "log10_prefactor": 12.5}, {"step": "CO* → CO(g)", "times": "2", "rev-vdW-DF2": [2.19, 2.19, -6.7, -2.8, -0.1], "r²SCAN+rVV10": [2.42, 2.42, -9.0, -4.7, -1.7], "optB88-vdW": [2.11, 2.11, -5.8, -2.0, 0.6], "RPBE": [1.85, 1.85, -3.1, 0.2, 2.5], "log10_prefactor": 16.5}, {"step": "Ir* → Ir(s)", "reaction_energy_eV": {"rev-vdW-DF2": -1.71, "r²SCAN+rVV10": -1.82, "optB88-vdW": -1.55, "RPBE": -1.53}}, {"step": "Ir(s) + Al* → IrAl(s)", "reaction_energy_eV": {"rev-vdW-DF2": -0.97, "r²SCAN+rVV10": -1.13, "optB88-vdW": -0.99, "RPBE": -1.17}}]}, {"dose": "AlH(CH3)2", "sum": "15/7 AlH(CH3)2(g) + 3 CCHCHCHC* → 8/7 AlCp(g) + Al* + 2 CCHCHCC* + 25/7 CH4(g)", "steps": [{"step": "AlH(CH3)2(g) → AlH(CH3)2*", "times": "15/7", "rev-vdW-DF2": [-2.85, 0.0, 3.7, 4.8, 4.9], "r²SCAN+rVV10": [-3.22, 0.0, 2.7, 4.1, 4.8], "optB88-vdW": [-2.78, 0.0, 3.6, 4.7, 4.9], "RPBE": [-2.13, 0.0, 4.6, 5.0, 4.9]}, {"step": "CCHCHCHC* → cyclo[CCCHCHCH]*", "times": "8/7", "rev-vdW-DF2": [0.34, 1.15, 1.1, 3.2, 4.7], "r²SCAN+rVV10": [0.4, 1.26, 0.0, 2.3, 3.9], "optB88-vdW": [0.27, 1.08, 2.0, 3.9, 5.3], "RPBE": [0.35, 1.22, 0.4, 2.6, 4.2], "bonds_at_the_saddle": "C–C 2.25 Å", "log10_prefactor": 13.4}, {"step": "CCHCHCHC* → CCHCHCC* + H*", "times": "13/7", "rev-vdW-DF2": [0.66, 1.93, -6.2, -2.8, -0.4], "r²SCAN+rVV10": [0.67, 1.96, -6.4, -3.0, -0.6], "optB88-vdW": [0.66, 1.97, -6.6, -3.2, -0.7], "RPBE": [0.85, 2.13, -8.3, -4.5, -1.9], "bonds_at_the_saddle": "C–H 1.36 Å", "log10_prefactor": 14.2}, {"step": "AlH(CH3)2* → Al(CH3)2* + H*, with no saddle by assumption", "times": "15/7", "note": "Many starts of AlH(CH3)2* fell apart as they relaxed on the learned potential PET-MAD, so the simulation lets it split and rejoin with no saddle, beside any path that has one. DFT didn't test that.", "reaction_energy_eV": {"rev-vdW-DF2": -0.04, "r²SCAN+rVV10": -0.11, "optB88-vdW": 0.06, "RPBE": 0.06}}, {"step": "Al(CH3)2* → Al(CH3)* + CH3*", "times": "15/7", "rev-vdW-DF2": [-0.39, 0.22, 11.0, 11.3, 11.6], "r²SCAN+rVV10": [-0.37, 0.15, 11.7, 11.9, 12.1], "optB88-vdW": [-0.41, 0.28, 10.4, 10.8, 11.1], "RPBE": [-0.46, 0.29, 10.2, 10.7, 11.0], "bonds_at_the_saddle": "Al–C 3.54 Å", "log10_prefactor": 13.2}, {"step": "Al(CH3)* → Al* + CH3*", "times": "15/7", "rev-vdW-DF2": [0.83, 1.61, -4.8, -1.8, 0.3], "r²SCAN+rVV10": [0.93, 1.88, -7.7, -4.2, -1.7], "optB88-vdW": [0.87, 1.64, -5.1, -2.0, 0.1], "RPBE": [1.12, 1.93, -8.1, -4.6, -2.1], "bonds_at_the_saddle": "Al–C 2.67 Å", "log10_prefactor": 12.4}, {"step": "CH3* → CH2* + H*", "times": "5/7", "rev-vdW-DF2": [-0.05, 0.48, 8.1, 8.8, 9.3], "r²SCAN+rVV10": [-0.17, 0.39, 9.1, 9.6, 10.0], "optB88-vdW": [0.07, 0.62, 6.6, 7.6, 8.2], "RPBE": [0.08, 0.59, 7.0, 7.8, 8.5], "bonds_at_the_saddle": "C–H 1.55 Å", "log10_prefactor": 13.0}, {"step": "CH2* → CH* + H*", "times": "5/7", "rev-vdW-DF2": [-0.15, 0.59, 7.9, 8.8, 9.5], "r²SCAN+rVV10": [-0.21, 0.63, 7.5, 8.5, 9.2], "optB88-vdW": [-0.09, 0.59, 7.9, 8.8, 9.5], "RPBE": [-0.16, 0.7, 6.7, 7.9, 8.7], "bonds_at_the_saddle": "C–H 1.48 Å", "log10_prefactor": 14.0}, {"step": "CH* → C* + H*", "times": "3/7", "rev-vdW-DF2": [0.35, 1.32, -0.3, 2.0, 3.7], "r²SCAN+rVV10": [0.32, 1.48, -1.9, 0.6, 2.5], "optB88-vdW": [0.33, 1.23, 0.7, 2.8, 4.3], "RPBE": [0.6, 1.56, -2.7, 0.0, 1.9], "bonds_at_the_saddle": "C–H 1.58 Å", "log10_prefactor": 13.7}, {"step": "CH* + C* → CHC*", "times": "2/7", "rev-vdW-DF2": [-1.0, 1.06, 1.4, 3.3, 4.7], "r²SCAN+rVV10": [-1.05, 1.16, 0.3, 2.4, 3.9], "optB88-vdW": [-1.03, 1.06, 1.4, 3.4, 4.7], "RPBE": [-1.08, 1.23, -0.4, 1.9, 3.5], "bonds_at_the_saddle": "C–C 2.19 Å", "log10_prefactor": 12.7}, {"step": "2 CHC* → CCHCHC*", "times": "1/7", "rev-vdW-DF2": [-0.66, 1.19, 0.5, 2.8, 4.3], "r²SCAN+rVV10": [-0.38, 1.45, -2.2, 0.5, 2.4], "optB88-vdW": [-0.69, 1.08, 1.7, 3.7, 5.1], "RPBE": [-0.73, 1.17, 0.7, 2.9, 4.5], "bonds_at_the_saddle": "C–C 2.20 Å", "log10_prefactor": 13.2}, {"step": "cyclo[CCCHCHCH]* + H* → cyclo[CCHCHCHCH]*", "times": "8/7", "rev-vdW-DF2": [0.34, 0.81, 3.6, 5.1, 6.2], "r²SCAN+rVV10": [0.44, 0.85, 3.2, 4.8, 5.9], "optB88-vdW": [0.32, 0.82, 3.5, 5.0, 6.1], "RPBE": [0.32, 0.81, 3.6, 5.1, 6.1], "bonds_at_the_saddle": "C–H 1.43 Å", "log10_prefactor": 12.2}, {"step": "cyclo[CCHCHCHCH]* + H* → (Cp)*", "times": "8/7", "rev-vdW-DF2": [-0.39, 0.52, 7.0, 8.0, 8.7], "r²SCAN+rVV10": [-0.38, 0.54, 6.9, 7.9, 8.5], "optB88-vdW": [-0.37, 0.55, 6.7, 7.7, 8.4], "RPBE": [-0.34, 0.52, 7.0, 8.0, 8.7], "bonds_at_the_saddle": "C–H 1.57 Å", "log10_prefactor": 12.6}, {"step": "Al* + (Cp)* → Al(Cp)*", "times": "8/7", "rev-vdW-DF2": [-0.46, 0.7, 5.8, 7.1, 8.0], "r²SCAN+rVV10": [-0.56, 0.77, 5.1, 6.5, 7.5], "optB88-vdW": [-0.6, 0.61, 6.8, 7.9, 8.7], "RPBE": [-1.13, 0.61, 6.9, 8.0, 8.7], "bonds_at_the_saddle": "Al–C 3.20 Å", "log10_prefactor": 13.3}, {"step": "Al(Cp)* → AlCp(g)", "times": "8/7", "rev-vdW-DF2": [3.34, 3.34, -18.3, -12.3, -8.1], "r²SCAN+rVV10": [3.92, 3.92, -24.4, -17.3, -12.4], "optB88-vdW": [3.28, 3.28, -17.6, -11.7, -7.6], "RPBE": [2.67, 2.67, -11.0, -6.3, -3.0], "log10_prefactor": 17.2}, {"step": "CCHCHC* + H* → CHCHCHC*", "times": "1/7", "rev-vdW-DF2": [0.31, 0.64, 5.8, 7.0, 7.8], "r²SCAN+rVV10": [0.38, 0.65, 5.7, 6.9, 7.7], "optB88-vdW": [0.21, 0.67, 5.5, 6.7, 7.6], "RPBE": [0.19, 0.64, 5.8, 7.0, 7.8], "bonds_at_the_saddle": "C–H 1.49 Å", "log10_prefactor": 12.6}, {"step": "CHCHCHC* → CHCHCC* + H*", "times": "1/7", "rev-vdW-DF2": [0.03, 1.24, 1.5, 3.5, 5.0], "r²SCAN+rVV10": [-0.15, 1.26, 1.3, 3.4, 4.8], "optB88-vdW": [0.09, 1.29, 1.0, 3.1, 4.6], "RPBE": [0.12, 1.33, 0.5, 2.7, 4.3], "bonds_at_the_saddle": "C–H 1.49 Å", "log10_prefactor": 14.4}, {"step": "CHCHCC* + C* → CCHCHCC*", "times": "1/7", "rev-vdW-DF2": [-0.93, 0.93, 3.1, 4.8, 6.0], "r²SCAN+rVV10": [-0.74, 1.08, 1.5, 3.5, 4.9], "optB88-vdW": [-0.98, 0.87, 3.8, 5.4, 6.5], "RPBE": [-1.12, 0.68, 5.7, 7.0, 7.9], "bonds_at_the_saddle": "C–C 2.19 Å", "log10_prefactor": 13.0}, {"step": "CH3* + H* → CH4*", "times": "25/7", "rev-vdW-DF2": [0.08, 0.73, 4.5, 5.8, 6.8], "r²SCAN+rVV10": [0.18, 0.71, 4.7, 6.0, 6.9], "optB88-vdW": [0.0, 0.77, 4.1, 5.5, 6.5], "RPBE": [-0.23, 0.7, 4.7, 6.1, 7.0], "bonds_at_the_saddle": "C–H 1.48 Å", "log10_prefactor": 12.3}, {"step": "CH4* → CH4(g)", "times": "25/7", "rev-vdW-DF2": [0.12, 0.12, 11.6, 11.6, 11.6], "r²SCAN+rVV10": [0.14, 0.14, 11.4, 11.5, 11.5], "optB88-vdW": [0.16, 0.16, 11.3, 11.3, 11.4], "RPBE": [-0.05, 0.0, 13.0, 13.1, 12.9], "log10_prefactor": 12.7}]}]}, "competing_reactions": {"fastest_steps_of_each_reactant_and_ligand": {"IrCp(CO)2*": [{"step": "IrCp(CO)2* → IrCp(CO)* + CO*", "values": "as above"}, {"step": "IrCp(CO)2* → Ir(CO)2* + (Cp)*", "note": "Its top is the highest of several saddles.", "rev-vdW-DF2": [-0.11, 0.52, 8.4, 9.2, 9.8], "r²SCAN+rVV10": [-0.05, 0.61, 7.5, 8.5, 9.2], "optB88-vdW": [-0.17, 0.45, 9.1, 9.8, 10.4], "RPBE": [-0.08, 0.89, 4.4, 6.0, 7.1], "bonds_at_the_saddle": "Ir–C 2.75 Å", "log10_prefactor": 13.8}, {"step": "IrCp(CO)2* → Ir(cyclo[CCHCHCHCH])(CO)2* + H*", "rev-vdW-DF2": [-0.27, 0.68, 6.7, 7.7, 8.4], "r²SCAN+rVV10": [-0.24, 0.62, 7.3, 8.2, 8.9], "optB88-vdW": [-0.22, 0.8, 5.5, 6.7, 7.6], "RPBE": [-0.03, 0.9, 4.3, 5.7, 6.8], "bonds_at_the_saddle": "C–H 1.33 Å", "log10_prefactor": 13.7}, {"step": "IrCp(CO)2* → IrCp(CO)2(g)", "rev-vdW-DF2": [2.86, 2.86, -11.2, -6.0, -2.4], "r²SCAN+rVV10": [3.29, 3.29, -15.7, -9.7, -5.5], "optB88-vdW": [2.76, 2.76, -10.0, -5.0, -1.6], "RPBE": [1.23, 1.23, 6.2, 8.4, 9.9], "log10_prefactor": 19.2}], "AlH(CH3)2*": [{"step": "AlH(CH3)2* → Al(CH3)2* + H*, with no saddle by assumption", "values": "as above"}, {"step": "AlH(CH3)2* → Al(CH3)2* + H*", "rev-vdW-DF2": [-0.04, 0.31, 10.5, 11.0, 11.4], "r²SCAN+rVV10": [-0.11, 0.34, 10.2, 10.7, 11.1], "optB88-vdW": [0.06, 0.33, 10.3, 10.8, 11.2], "RPBE": [0.06, 0.31, 10.4, 11.0, 11.3], "bonds_at_the_saddle": "Al–H 3.62 Å", "log10_prefactor": 13.7}, {"step": "AlH(CH3)2* → AlH(CH3)* + CH3*", "rev-vdW-DF2": [-0.35, 0.36, 8.0, 8.6, 9.1], "r²SCAN+rVV10": [-0.43, 0.28, 8.9, 9.4, 9.7], "optB88-vdW": [-0.26, 0.42, 7.4, 8.1, 8.7], "RPBE": [-0.32, 0.5, 6.5, 7.4, 8.1], "bonds_at_the_saddle": "Al–C 2.71 Å", "log10_prefactor": 11.8}, {"step": "AlH(CH3)2* → AlH(CH3)2(g)", "rev-vdW-DF2": [2.85, 2.85, -12.7, -7.6, -4.0], "r²SCAN+rVV10": [3.22, 3.22, -16.6, -10.8, -6.8], "optB88-vdW": [2.78, 2.78, -11.9, -6.9, -3.4], "RPBE": [2.13, 2.13, -5.0, -1.2, 1.4], "log10_prefactor": 17.5}], "(Cp)*": [{"step": "(Cp)* → cyclo[CCHCHCHCH]* + H*", "rev-vdW-DF2": [0.39, 0.91, 4.9, 6.4, 7.4], "r²SCAN+rVV10": [0.38, 0.91, 4.8, 6.4, 7.4], "optB88-vdW": [0.37, 0.92, 4.7, 6.3, 7.3], "RPBE": [0.34, 0.85, 5.5, 6.9, 7.9], "bonds_at_the_saddle": "C–H 1.57 Å", "log10_prefactor": 14.4}], "CO*": [{"step": "CO* → CO(g)", "values": "as above"}, {"step": "CO* → C* + O*", "rev-vdW-DF2": [1.5, 2.81, -17.1, -12.0, -8.4], "r²SCAN+rVV10": [1.54, 3.0, -19.1, -13.7, -9.8], "optB88-vdW": [1.4, 2.82, -17.2, -12.1, -8.5], "RPBE": [2.09, 3.19, -21.1, -15.4, -11.3], "bonds_at_the_saddle": "C–O 1.79 Å", "log10_prefactor": 12.7}], "CH3*": [{"step": "CH3* → CH2* + H*", "values": "as above"}, {"step": "CH3* → CH3(g)", "rev-vdW-DF2": [2.04, 2.04, -4.9, -1.3, 1.1], "r²SCAN+rVV10": [1.93, 1.93, -3.6, -0.3, 2.0], "optB88-vdW": [1.99, 1.99, -4.3, -0.9, 1.5], "RPBE": [1.58, 1.58, 0.1, 2.8, 4.6], "log10_prefactor": 16.6}]}, "the_precursor_alone": {"about": "One dose and purge of the precursor on the clean face at 400 °C, in rev-vdW-DF2's simulation.", "gases_given_off_less_taken_up_per_nm2": {"CO(g)": 7.9, "H2(g)": 5.1, "IrCp(CO)2(g)": -3.9}, "left_on_each_nm2": {"CCHCHCC*": 2.3, "CCHCHCHC*": 1.6, "Ir*": 0.065}, "one_of_its_routes": "IrCp(CO)2(g) → Ir(s) + CCHCHCHC* + 2 CO(g) + H2(g)", "steps": [{"step": "IrCp(CO)2(g) → IrCp(CO)2*", "values": "as above"}, {"step": "IrCp(CO)2* → IrCp(CO)* + CO*", "values": "as above"}, {"step": "IrCp(CO)* → Ir(Cp)* + CO*", "values": "as above"}, {"step": "Ir(Cp)* → Ir(cyclo[CCHCHCHCH])* + H*", "values": "as above"}, {"step": "Ir(cyclo[CCHCHCHCH])* → Ir* + cyclo[CCHCHCHCH]*", "values": "as above"}, {"step": "cyclo[CCHCHCHCH]* → cyclo[CCCHCHCH]* + H*", "values": "as above"}, {"step": "cyclo[CCCHCHCH]* → CCHCHCHC*", "values": "as above"}, {"step": "CO* → CO(g)", "times": "2", "values": "as above"}, {"step": "2 H* → H2*, with no saddle by assumption", "note": "Many starts of H2* fell apart as they relaxed on the learned potential PET-MAD, so the simulation lets it split and rejoin with no saddle, beside any path that has one. DFT didn't test that.", "reaction_energy_eV": {"rev-vdW-DF2": 1.2, "r²SCAN+rVV10": 1.43, "optB88-vdW": 1.09, "RPBE": 1.04}}, {"step": "H2* → H2(g)", "rev-vdW-DF2": [0.04, 0.04, 11.7, 11.6, 11.5], "r²SCAN+rVV10": [0.04, 0.04, 11.7, 11.6, 11.5], "optB88-vdW": [0.06, 0.06, 11.5, 11.5, 11.4], "RPBE": [-0.01, 0.0, 12.2, 12.0, 11.9], "log10_prefactor": 11.9}, {"step": "Ir* → Ir(s)", "values": "as above"}]}, "by_thermodynamics": {"about": "Each reactant's most favourable overall reaction by itself or with the film, whatever its rate, among the calculated solids and this network's gases, by rev-vdW-DF2's free energy at 300 °C.", "IrCp(CO)2": {"reaction": "4/3 IrAl(s) + IrCp(CO)2(g) → 2/3 Al2O3(s) + 7/3 Ir(s) + 23/4 C(s) + 5/4 CH4(g)", "electronic energy, and free energy at 200, 300 and 400 °C with each gas at 1 bar, in eV": {"rev-vdW-DF2": [-8.05, -7.51, -7.39, -7.27], "r²SCAN+rVV10": [-8.5, -7.96, -7.85, -7.73], "optB88-vdW": [-8.4, -7.86, -7.74, -7.62], "RPBE": [-5.38, -4.83, -4.72, -4.6]}, "agreement": "The functionals agree on the sign at 300 °C, where they differ by up to 3.13 eV, or 45% of its mean size."}, "AlH(CH3)2": {"reaction": "1/2 IrAl(s) + AlH(CH3)2(g) → 1/2 IrAl3(s) + 1/4 C(s) + 7/4 CH4(g)", "electronic energy, and free energy at 200, 300 and 400 °C with each gas at 1 bar, in eV": {"rev-vdW-DF2": [-1.92, -1.93, -1.95, -1.97], "r²SCAN+rVV10": [-2.09, -2.1, -2.12, -2.14], "optB88-vdW": [-1.79, -1.79, -1.82, -1.84], "RPBE": [-1.88, -1.88, -1.91, -1.93]}, "agreement": "The functionals agree on the sign at 300 °C, where they differ by up to 0.30 eV, or 15% of its mean size."}}, "decomposition_in_the_gas": {"method": "Single points in Gaussian bases in our DFT code, on PBE0-D3(BJ) structures, for the single steps that a search with the learned potential OrbMol-v2 found likeliest. Saddles have transition-state theory's rates, and bonds that break without one a ceiling, from rejoining at every collision. The rates are for 10 Pa of the vapour in 100 Pa of N2, and are forward ones alone, so less is lost where the products rejoin. Surfaces, chains and routes of several steps aren't counted, and can be far faster. Against 5 measured rates of silanes' and aluminium alkyls' eliminations at high pressure, the rates were off by a mean factor of 18.1 in ωB97M-V, 19.8 in PBE0-D3(BJ) and 86.0 in r²SCAN-D4. As free-energy barriers, in ωB97M-V, 8 differences between them of over 0.2 eV (0.68 on average) were 29% off, and 100% had the right sign. So ωB97M-V missed our pass mark (tenfold, with differences under 50% off and 85% right in sign). No transition metal's rate was checked, nor the slowing at low pressure. These rates aren't in the simulation.", "IrCp(CO)2": {"fastest_at_400_°C": "IrCp(CO)2 → IrCp(CO) + CO", "doubts": ["Some of these results are doubtful; see the notes after them."], "log10 of a ceiling on the calculated channels' forward rate per second at 200, 300 and 400 °C": {"ωB97M-V": [-11.3, -6.1, -2.4], "PBE0-D3(BJ)": [-14.3, -8.5, -4.5], "r²SCAN-D4": [-14.4, -8.6, -4.6], "ωB97M(2)": [-14.0, -8.3, -4.4], "CCSD(T)": [-12.7, -7.2, -3.4]}, "notes_on_the_results": {"doubts": ["The fastest channel, IrCp(CO)2 → IrCp(CO) + CO, needs a change of spin, so its real rate may be lower by many powers of ten."]}}, "AlH(CH3)2": {"fastest_at_400_°C": "AlH(CH3)2 → AlH(CH3) + CH3", "log10 of a ceiling on the calculated channels' forward rate per second at 200, 300 and 400 °C": {"ωB97M-V": [-20.9, -14.0, -9.5], "PBE0-D3(BJ)": [-19.9, -12.5, -7.8], "r²SCAN-D4": [-18.8, -11.5, -6.9], "ωB97M(2)": [-21.1, -13.9, -9.3], "CCSD(T)": [-20.2, -13.2, -8.7]}, "notes_on_the_results": {"doubts": ["The splitting of Al2H2(CH3)4 or Al3H3(CH3)6 isn't counted as decomposition. In ωB97M-V, under 0.1% of the formula units in 10 Pa are single AlH(CH3)2 at 100 °C, and 99.9% at 400 °C. The total lacks their reactions with each other, and the oligomers' own channels."]}}}}, "simulated_growth": {"about": "Simulated every 25 °C. Growth is the metal's atoms a nm² in the last cycle, and counts from 0.15. It's unlimited, as in chemical vapour deposition, if it's over 30 or if a dose of the precursor by itself still deposits over a quarter as much after 200 to 1,900 s of it, on the shared steps, which lack any traps or routes that this cycle's add. That deposit may then still be changing, by tenfold or more. What one reactant deposits otherwise is named at about that share, and etching is a net loss of the metal. Such rates assume an endless supply of gas. Self-limited growth needn't be saturated, since the cycle may clear the residues that stop a reactant by itself. A window is where growth is self-limited, the metal's share of the deposit is within 9 at.% of the film's, the precursor doesn't go on depositing with its residues, and no foreign solid is named. One is named only if it's favoured at the end of every dose (in unlimited growth, of the precursor's), among the elements and the incomplete set of compounds, nearly all binary, that were calculated. The face also has to hold over one atom a nm² of each of its foreign elements, even if only in whole ligands, so a solid may be favoured within a window too. Of several, the one that gains most for each of its atoms is named, though another may be more stable. All four functionals put every checked deposition from a halide, a carbonyl or RuO4 too far uphill, by about half of its enthalpy's mean size, so a lack of growth, or etching, may be false even where they agree.", "doubt": "The precursor's carbon has no sink in the model's main runs, so any that stays shuts the face, and limits the growth by assumption. A lack of deposition by the precursor alone, or a window's upper end, is therefore no sign that it's stable. In the other limit, if its carbon can also become graphite with no barrier, which may be too easy, the precursor alone first goes on depositing at 475 °C in rev-vdW-DF2. Only bare C atoms and chains become graphite, so any other fragments can jam the face, and delay that by over 100 K.", "rev-vdW-DF2": {"outcomes": {"50 to 100 °C": "no growth of IrAl", "125 to 250 °C": "no growth of IrAl, with solid C favoured", "275 °C": "no growth of IrAl, with solid C favoured; the co-reactant by itself, from the clean face, goes on depositing its own metal", "300 to 650 °C": "the cycles deposit an excess of the co-reactant's metal, with solid C favoured; the co-reactant by itself, from the clean face, goes on depositing its own metal"}, "°C": [100, 150, 200, 250, 300, 350, 400], "Ir in a cycle": [0.012, 0, 0, 0, 0, 0, 0], "Al in a cycle": [0, 0, 0, 0.11, 1.8, 17, 150], "Ir from the precursor alone, with no sink for its carbon": [0.0068, 0.026, 0, 0, 0, 0, 0], "Ir from the precursor alone, if its residues can form solids, and its carbon graphite, with no barrier": [0.0068, 0.026, 0, 0, 0, 0, 0], "atoms from AlH(CH3)2 alone, in one dose after a long exposure of the clean face": [0, 0, 0, 0.085, 1.7, 17, 150], "still_changing_in_the_last_cycle": "250 °C", "C left in broken ligands by its first dose": [6.7, 7.5, 14, 20, 20, 20, 20], "at_275_°C_where_the_cycles_give_no_growth": {"left_on_each_nm2": {"Al*": 16, "Al(CH3)*": 7.7, "CCHCHCHC*": 3.8, "CCHCHCC*": 0.074}}}, "r²SCAN+rVV10": {"outcomes": {"50 to 175 °C": "no growth of IrAl", "200 to 325 °C": "no growth of IrAl, with solid C favoured", "350 to 375 °C": "no growth of IrAl, with solid C favoured; the co-reactant by itself, from the clean face, goes on depositing its own metal", "400 to 650 °C": "the cycles deposit an excess of the co-reactant's metal, with solid C favoured; the co-reactant by itself, from the clean face, goes on depositing its own metal"}, "°C": [100, 150, 200, 250, 300, 350, 400], "Ir in a cycle": [0, 0, 0, 0, 0, 0, 0], "Al in a cycle": [0, 0, 0, 0, 0.012, 0.0059, 2.7], "Ir from the precursor alone, with no sink for its carbon": [0, 0, 0.028, 0, 0, 0, 0], "Ir from the precursor alone, if its residues can form solids, and its carbon graphite, with no barrier": [0, 0, 0.028, 0, 0, 0, 0], "atoms from AlH(CH3)2 alone, in one dose after a long exposure of the clean face": [0, 0, 0, 0, 0, 0.17, 2.2], "still_changing_in_the_last_cycle": "200 and 350 °C", "C left in broken ligands by its first dose": [4.0, 6.2, 10, 15, 20, 20, 20], "at_375_°C_where_the_cycles_give_no_growth": {"left_on_each_nm2": {"Al*": 16, "Al(CH3)*": 8.2, "CCHCHCHC*": 3.5, "CCHCHCC*": 0.38}, "most_limiting_step": "Al(CH3)* → Al* + CH3*, in the dose and purge of AlH(CH3)2. Its barrier on the bare face is 1.88 eV. Made ten times faster both ways, it raises the growth a few cycles later from 4.8e-07 to 0.00038, the most of 34 tried that pile up no residue. Over the last 20 of 200 more cycles the mean growth is 0.00039 with that haste, and 4.8e-07 without."}}, "optB88-vdW": {"outcomes": {"50 to 250 °C": "no growth of IrAl, with solid C favoured", "275 to 300 °C": "no growth of IrAl, with solid C favoured; the co-reactant by itself, from the clean face, goes on depositing its own metal", "325 to 650 °C": "the cycles deposit an excess of the co-reactant's metal, with solid C favoured; the co-reactant by itself, from the clean face, goes on depositing its own metal"}, "°C": [100, 150, 200, 250, 300, 350, 400], "Ir in a cycle": [0, 0, 0, 0, 0, 0, 0], "Al in a cycle": [0, 0, 0, 0.024, 0.95, 10, 89], "Ir from the precursor alone, with no sink for its carbon": [0.009, 0.011, 0, 0, 0, 0, 0], "Ir from the precursor alone, if its residues can form solids, and its carbon graphite, with no barrier": [0.009, 0.011, 0, 0, 0, 0, 0], "atoms from AlH(CH3)2 alone, in one dose after a long exposure of the clean face": [0, 0, 0, 0, 0.89, 10, 89], "still_changing_in_the_last_cycle": "125 and 250 to 275 °C", "C left in broken ligands by its first dose": [3.5, 3.7, 16, 20, 20, 20, 20], "at_300_°C_where_the_cycles_give_no_growth": {"left_on_each_nm2": {"Al*": 16, "Al(CH3)*": 7.6, "CCHCHCHC*": 3.0, "CCHCHCC*": 0.86}}}, "RPBE": {"outcomes": {"50 to 350 °C": "no growth of IrAl, with solid C favoured", "375 °C": "no growth of IrAl, with solid C favoured; the co-reactant by itself, from the clean face, goes on depositing its own metal", "400 to 650 °C": "the cycles deposit an excess of the co-reactant's metal, with solid C favoured; the co-reactant by itself, from the clean face, goes on depositing its own metal"}, "°C": [100, 150, 200, 250, 300, 350, 400], "Ir in a cycle": [0, 0, 0, 0, 0, 0, 0], "Al in a cycle": [0, 0, 0, 0, 0, 0.088, 1.2], "Ir from the precursor alone, with no sink for its carbon": [0, 0, 0.028, 0, 0, 0, 0], "Ir from the precursor alone, if its residues can form solids, and its carbon graphite, with no barrier": [0, 0, 0.028, 0, 0, 0, 0.068], "atoms from AlH(CH3)2 alone, in one dose after a long exposure of the clean face": [0, 0, 0, 0, 0, 0.061, 0.84], "still_changing_in_the_last_cycle": "350 to 375 °C", "C left in broken ligands by its first dose": [0, 0.1, 1.2, 7.5, 12, 12, 12], "at_375_°C_where_the_cycles_give_no_growth": {"left_on_each_nm2": {"Al*": 16, "Al(CH3)*": 6.9, "CCHCHCHC*": 2.6, "CCHCHCC*": 1.2}, "most_limiting_step": "The face is still slowly filling with C, of which the doses remove less than they bring."}}, "rev-vdW-DF2, if every adsorbate crowds every other": {"50 to 225 °C": "no growth of IrAl", "250 °C": "no growth of IrAl, with solid C favoured", "275 to 300 °C": "no growth of IrAl, with solid C favoured; the co-reactant by itself, from the clean face, goes on depositing its own metal", "325 to 575 °C": "the cycles deposit an excess of the co-reactant's metal, with solid C favoured; the co-reactant by itself, from the clean face, goes on depositing its own metal", "600 to 625 °C": "the cycles deposit an excess of the co-reactant's metal, off the film's composition, with solid C favoured; the co-reactant by itself, from the clean face, goes on depositing its own metal", "650 °C": "the cycles deposit an excess of the co-reactant's metal, with solid C favoured; the co-reactant by itself, from the clean face, goes on depositing its own metal"}}, "one_simulated_cycle": {"about": "Cycle 85 of rev-vdW-DF2's simulation at 400 °C, on each nm². Only the largest amounts are given.", "doses": [{"dose": "IrCp(CO)2", "gases_given_off_less_taken_up": {"H2(g)": 0.28, "CH3(g)": 0.065, "C2H2(g)": 0.0083}, "left_after_its_purge": {"Al*": 16, "Al(CH3)*": 6.8, "CCHCHCC*": 2.4, "CCHCHCHC*": 1.1, "CCHCHC*": 0.48}, "change_in_solids": {"Al(s)": 0.083}}, {"dose": "AlH(CH3)2", "gases_given_off_less_taken_up": {"CH3(g)": 220, "H2(g)": 150, "AlH(CH3)2(g)": -150, "C2H2(g)": 40, "CH4(g)": 4.1, "AlCp(g)": 0.046}, "left_after_its_purge": {"Al*": 16, "Al(CH3)*": 6.8, "CCHCHCC*": 1.9, "CCHCHCHC*": 1.7, "CCHCHC*": 0.48}, "change_in_solids": {"Al(s)": 150}}]}, "simulated_window_up_to_400_°C": {"rev-vdW-DF2": "none", "r²SCAN+rVV10": "none", "optB88-vdW": "none", "RPBE": "none", "agreement": "No functional has one.", "rev-vdW-DF2, if every adsorbate crowds every other": "none"}}